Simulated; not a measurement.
{"formula": "CrPd9Al2", "space_group": "P4/mmm", "property": "magnetic moments under pressure", "method": {"name": "r²SCAN, from cells of slightly less and more volume with the shape and atoms relaxed, at 0 K", "program": "dft", "known_error": "In our tests of r²SCAN on three strongly magnetic metals, the net moment's fall with pressure was within 12% of the measured one in two of them, but three times too small in YFe₂, and in 29 crystals whose d ln m/d ln V was 1 or more, another meta-GGA found no magnetic order in half, and typically differed by a factor of two in the rest."}, "notes": ["The remaining notes are on the crystal's structure and ground state.", "r²SCAN puts the magnetic metals Cr, Fe and Co too low in energy beside many of their compounds, so one that has been made can seem unstable, most of all where that element is among its competing phases.", "r²SCAN can give a metal moments that are too large, or that the real one lacks, and can choose the wrong order."], "structure": {"cell": {"a": 3.889, "c": 11.573}, "sites": [["Cr", "1a", 0, 0, 0], ["Pd", "1c", 0.5, 0.5, 0], ["Pd", "2e", 0, 0.5, 0.5], ["Pd", "2h", 0.5, 0.5, 0.3337], ["Pd", "4i", 0, 0.5, 0.1688], ["Al", "2g", 0, 0, 0.3363]], "relaxed_in": "r²SCAN", "starting_structure": "a calculated one from the Alexandria database"}, "values": {"log_moment_slope_with_log_volume": 0.74, "hydrostatic_bulk_modulus_GPa": 176}, "ground_state": {"method": "r²SCAN", "program": "dft", "energy_above_hull_meV_per_atom": 31, "magnetic_order": "antiferromagnetic"}, "notes_on_the_results": {"notes": ["With 2% less and more volume (steps of 0.02 in ln V), and the shape and atoms relaxed, in the same magnetic order, the pressure changes by +3.70 and −3.33 GPa, which is a bulk modulus of 176 GPa. Each 1% of volume changes a by 0.35% and c by 0.31%.", "The integral of the spin density's size, which is 0.34 μB per atom, changes by −1.52% when squeezed and by +1.44% when stretched, so d ln m/d ln V is 0.74."]}, "run_times": {"this_property": ["r²SCAN relaxation in a fixed cell, 7 runs (24 atoms, 294 k-points, spin-polarised): from 55 s (2 steps) to 2.1 min (3 steps) on 16 vCPUs (Intel Xeon), summing to 9.1 min."]}}